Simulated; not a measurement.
{"formula": "Sr2YbCu2O4Cl2", "space_group": "I4/mmm", "property": "electric field gradients and quadrupole couplings", "method": {"name": "r²SCAN+U (U = 3 eV on Cu)", "program": "dft", "known_error": "In our tests on 74 crystals, none a known magnet or with a U, 83 quadrupole couplings lay typically 10% from the measured ones, but small ones can be far off, and in four salts with nearly degenerate d orbitals Fe's Mössbauer splittings were mostly 1.6 to 3 times too large."}, "notes": ["The gradients are for atoms at rest. Vzz is the tensor's principal value of largest size. A coupling is the size of eQVzz/h, for the isotope's tabulated quadrupole moment Q (Stone, IAEA, INDC(NDS)-0833, 2021).", "Spin–orbit coupling is left out, which can move the gradients at and beside Yb. In our tests it moved some heavy elements' by next to nothing, and Bi's in Bi₂Se₃ by over half.", "The gradients are those of the magnetic state, whose order, uneven filling of the orbitals or slight distortion can give a site a gradient or an asymmetry that the structure's symmetry forbids. Where it makes a site's atoms differ, the largest is given. An NQR line leaves out the hyperfine field of that order, which would split it.", "The remaining notes are on the crystal's structure and ground state.", "r²SCAN binds trivalent Yb too weakly, by about 0.6 eV for each Yb atom beyond its usual error, and divalent YbCl₂ by 0.4, in our tests against measurement. It also puts Yb's filled 4f levels too high, which narrows the gap of a compound of divalent Yb or closes it.", "r²SCAN+U can choose the wrong magnetic order, or give one to a crystal that really has none."], "caution": "Some of these results are doubtful; see the notes after them.", "values": {"sites": {"Sr": {"Vzz_1e21_V_per_m2": 0.16, "asymmetry": 0.28, "isotope": "87Sr", "quadrupole_coupling_size_MHz": 1.2, "highest_NQR_line_MHz": 0.199}, "Yb": {"Vzz_1e21_V_per_m2": null}, "Cu": {"Vzz_1e21_V_per_m2": 3.55, "asymmetry": 0.04, "Vzz_axis": "along c", "isotope": "63Cu", "quadrupole_coupling_size_MHz": 18.9, "highest_NQR_line_MHz": 9.45}, "O": {"Vzz_1e21_V_per_m2": 7.98, "asymmetry": 0.19, "isotope": "17O", "quadrupole_coupling_size_MHz": 4.94, "highest_NQR_line_MHz": 1.47}, "Cl": {"Vzz_1e21_V_per_m2": -0.42, "asymmetry": 0.06, "isotope": "35Cl", "quadrupole_coupling_size_MHz": 0.839, "highest_NQR_line_MHz": 0.42}}}, "structure": {"cell": {"a": 3.944, "c": 21.885}, "sites": [["Sr", "4e", 0, 0, 0.1471], ["Yb", "2a", 0, 0, 0], ["Cu", "4e", 0, 0, 0.4349], ["O", "8g", 0, 0.5, 0.0674], ["Cl", "4e", 0, 0, 0.2988]], "relaxed_in": "r²SCAN+U (U = 3 eV on Cu)", "starting_structure": "a calculated one from the Open Quantum Materials Database"}, "ground_state": {"method": "r²SCAN+U", "program": "dft", "energy_above_hull_meV_per_atom": 75, "magnetic_order": "antiferromagnetic"}, "notes_on_the_results": {"notes": ["In 10²¹ V/m², Vzz comes out as +1.98 (asymmetry 0.30) at Yb. That isn't given as a value, since the f shell may be partly filled, and this calculation can't be relied on for which of its orbitals are filled.", "At Sr, O and Cl, a coarser mesh of k-points may change the gradient by up to a quarter, or by 0.04 × 10²¹ V/m² where it is small.", "The remaining notes are on the crystal's structure and ground state.", "The electrons with a U may settle in several states, and this is the lowest that a search found in this cell.", "The crystal comes out as a metal with its U, which suits insulators: a U favours moments, and an order of charges or orbitals that would open a gap can be missed."]}, "run_times": {"this_property": ["r²SCAN+U single point with electric field gradients (22 atoms, 576 k-points, spin-polarised): 28 min on 32 vCPUs (Intel Xeon).", "r²SCAN+U single point with electric field gradients (22 atoms, 320 k-points, spin-polarised): 8.7 min on 16 vCPUs (Intel Xeon).", "r²SCAN+U single point with electric field gradients, with its SCF unconverged (22 atoms, 320 k-points, spin-polarised): 12 min on 16 vCPUs (Intel Xeon).", "r²SCAN+U single point, with its SCF unconverged (22 atoms, 400 k-points, spin-polarised): 9.9 min on 16 vCPUs (Intel Xeon).", "r²SCAN+U single point (22 atoms, 400 k-points, spin-polarised): 23 min on 32 vCPUs (Intel Xeon).", "Together these used 35 vCPU-hours."]}}